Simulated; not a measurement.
{"formula": "Al2CrS4", "space_group": "I-4", "property": "surface energy and band edges", "of": {"face": "(1 2 1)", "terminations": ["S, with Al at 0.37 Å and S at 0.79 Å beneath it as cut", "Cr, with S at 0.42 Å beneath it as cut"]}, "method": {"name": "r²SCAN on a slab", "program": "dft"}, "notes": ["The cut breaks 4.8 Al–S (2.26 Å) and 3.2 Cr–S (2.42 Å) bonds per nm², for the two new faces together.", "The slab's two sides differ, so its energy and stress are their means, and any pair of numbers is in the order of the terminations.", "The slab is bare and stoichiometric. A learned potential (PET-OMat) chose its cut.", "The remaining notes are on the crystal's structure and ground state.", "r²SCAN can choose the wrong magnetic order, or give one to a crystal that really has none."], "caution": "Some of these results are doubtful; see the notes after them.", "structure": {"cell": {"a": 5.701, "c": 9.43}, "sites": [["Al", "2a", 0, 0, 0], ["Al", "2c", 0, 0.5, 0.25], ["Cr", "2b", 0, 0, 0.5], ["S", "8g", 0.2265, 0.2494, 0.1253]], "relaxed_in": "r²SCAN", "starting_structure": "a calculated one from the Alexandria database", "slab": {"atoms": 70, "thickness_A": 24.6, "surface_cell": {"a": 6.2, "b": 10.17, "gamma": 80.6}}}, "values": {"mean_surface_energy_J_per_m2": null, "ionisation_energy_eV": null, "electron_affinity_eV": null}, "ground_state": {"method": "r²SCAN", "program": "dft", "energy_above_hull_meV_per_atom": 64, "magnetic_order": "antiferromagnetic"}, "notes_on_the_results": {"notes": ["As cut, the slab has an electric field inside, from a polar cut or from charge that passes between its sides, and it wasn't relaxed. Another termination of this face needn't have one. Such a field tilts a slab's levels, and makes its energy depend on its thickness. So its figures are unreliable, and none is given as a value.", "The remaining notes are on the crystal's structure and ground state.", "Another structure of this formula, one from the Materials Project in space group Imma, lies 31 meV per atom below the crystal.", "Without a U, the gap in r²SCAN of a compound with moments on an open d shell can be several times too narrow."], "on_the_method": {"known_error": "None applies, since it gives no value."}}, "run_times": {"this_property": ["The learned potential PET-OMat, first guess at the structure, which DFT may not use (14 atoms): 8 s on 4 vCPUs (Intel Xeon).", "The learned potential PET-OMat, screening and relaxations of candidate slabs, 4 runs (at most 96 atoms): from 84 s (1 face) to 6.5 min (13 faces) on 16 vCPUs, summing to 11 min.", "r²SCAN single point, 25 runs (spin-polarised): from 21 s (14 atoms, 100 k-points) to 21 min (70 atoms, 54 k-points, cell with vacuum) on 16 vCPUs, summing to 1.8 h.", "r²SCAN single point, 2 runs (140 atoms, 30 k-points, spin-polarised, cell with vacuum): 8.0 to 8.9 min each on 32 vCPUs (AMD EPYC).", "r²SCAN relaxation in a fixed cell, 7 runs (spin-polarised, cell with vacuum): from 92 s (84 atoms, 4 k-points, 7 steps) to 22 min (84 atoms, 6 k-points, 14 steps) on 16 vCPUs, summing to 67 min.", "r²SCAN relaxation in a fixed cell (140 atoms, 12 k-points, spin-polarised, cell with vacuum, 18 steps): 14 min on 32 vCPUs (AMD EPYC).", "r²SCAN single point with band energies, 3 runs (spin-polarised): from 14 s (14 atoms, 75 k-points, bands at 1 k-point) to 11 min (70 atoms, 45 k-points, bands at 17 k-points, cell with vacuum) on 16 vCPUs (Intel Xeon), summing to 20 min.", "r²SCAN single point with band energies (14 atoms, 24 k-points, bands at 1 k-point, spin-polarised): 9 s on 4 vCPUs (AMD EPYC).", "r²SCAN single point with band energies (140 atoms, 30 k-points, bands at 14 k-points, spin-polarised, cell with vacuum): 8.6 min on 32 vCPUs (AMD EPYC).", "HSE06 single point with band energies (14 atoms, 24 k-points, bands at 5 k-points, spin-polarised): 50 s on 16 vCPUs (Intel Xeon).", "HSE06 single point (84 atoms, 4 k-points, spin-polarised, cell with vacuum): 5.9 min on 16 vCPUs (AMD EPYC).", "Together these used 78 vCPU-hours.", "These runs were for 6 cuts of its faces together."]}}